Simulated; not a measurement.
{"formula": "La6As2TeSe3", "space_group": "C2/m", "property": "electric field gradients and quadrupole couplings", "method": {"name": "r²SCAN+rVV10", "program": "dft", "known_error": "In our tests on 74 crystals, 83 quadrupole couplings of various elements lay typically 10% from the measured ones, and within 25% four times in five, though small ones can be far off."}, "notes": ["The gradients are for atoms at rest. Vzz is the tensor's principal value of largest size. A coupling is the size of eQVzz/h, for the isotope's tabulated quadrupole moment Q (Stone, IAEA, INDC(NDS)-0833, 2021). A site's number counts its element's sites in the structure's order.", "Spin–orbit coupling is left out, which can move the gradients at and beside Te. In our tests it moved some heavy elements' by next to nothing, and Bi's in Bi₂Se₃ by over half."], "caution": "Some of these results are doubtful; see the notes after them.", "structure": {"cell": {"a": 19.01, "b": 4.363, "c": 8.751, "beta": 102.92}, "sites": [["La", "4i", 0.1694, 0, 0.5787], ["La", "4i", 0.1729, 0, 0.0947], ["La", "4i", 0.4962, 0, 0.7336], ["As", "4i", 0.333, 0, 0.6667], ["Te", "2a", 0, 0, 0], ["Se", "2c", 0, 0, 0.5], ["Se", "4i", 0.3365, 0, 0.167]], "relaxed_in": "r²SCAN+rVV10", "starting_structure": "a calculated one from the Alexandria database"}, "values": {"sites": {"La1": {"Vzz_1e21_V_per_m2": 0.68, "asymmetry": 0.48, "isotope": "139La", "quadrupole_coupling_size_MHz": 3.38, "highest_NQR_line_MHz": 0.708}, "La2": {"Vzz_1e21_V_per_m2": 1.92, "asymmetry": 0.14, "isotope": "139La", "quadrupole_coupling_size_MHz": 9.57, "highest_NQR_line_MHz": 2.05}, "La3": {"Vzz_1e21_V_per_m2": -1.75, "asymmetry": 0.2, "isotope": "139La", "quadrupole_coupling_size_MHz": 8.69, "highest_NQR_line_MHz": 1.86}, "As": {"Vzz_1e21_V_per_m2": 0.88, "asymmetry": 0.0, "Vzz_axis": "at 73° to its shortest bond (to La)", "isotope": "75As", "quadrupole_coupling_size_MHz": 6.63, "highest_NQR_line_MHz": 3.31}, "Te": {"Vzz_1e21_V_per_m2": 1.12, "asymmetry": 0.09}, "Se1": {"Vzz_1e21_V_per_m2": 2.32, "asymmetry": 0.17}, "Se2": {"Vzz_1e21_V_per_m2": -1.71, "asymmetry": 0.41}}}, "ground_state": {"method": "r²SCAN+rVV10", "program": "dft", "energy_above_hull_meV_per_atom": 17, "magnetic_order": "none"}, "notes_on_the_results": {"notes": ["By Löwdin's projections, As's p orbital along the axis of Vzz holds 1.31 electrons, and the two across it 1.31 each on average. These counts move charge from anions to cations, so they compare only between sites with like neighbours, and to about 0.03 electron. In our tests an imbalance of under 0.2 electron followed the gradient poorly.", "At La1, La2, La3, Te, Se1 and Se2, a coarser mesh of k-points may change the gradient by up to a quarter, or by 0.04 × 10²¹ V/m² where it is small."]}, "run_times": {"this_property": ["r²SCAN+rVV10 single point with electric field gradients, 2 runs (12 atoms): 25 s (288 k-points) and 44 s (648 k-points) on 16 vCPUs (AMD EPYC).", "r²SCAN+rVV10 single point (12 atoms, 288 k-points): 34 s on 16 vCPUs (AMD EPYC).", "Together these used 27 vCPU-minutes."]}}